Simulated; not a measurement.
{"material": "amorphous SiO₂/largely crystalline HfO₂ with an oxide layer of 50% Nd and 50% W", "family": "dipole layers between amorphous silica and largely crystalline hafnia", "design": {"dopant": "W", "codopant": "Nd", "share": 50}, "added_cations_1e14_per_cm2": {"Nd": 3.63, "W": 3.63}, "method": "Learned potentials made this structure. NEP89 quenched the two films, and PET-MAD relaxed them, and then, with every mass set to 25 u, melted the middle of the stack at 5000 K, held it at 3200 K for 4.5 ps, cooled it to 1400 K in 9 ps and then to 100 K, and relaxed it. r²SCAN in our DFT code at 500 eV (PAW, Γ point, dipole correction) then relaxed it for up to 12 steps, towards 0.12 eV/Å. Atoms tagged 0 stayed where the potentials put them, and those tagged 2 moved as one body. The undoped stacks' and crystalline oxides' values were calculated beforehand in our DFT code, with the same PAW files. A threshold shift is the vacuum step of a blank, which is the same stack with a layer of HfO₂, less this stack's. The learned potential is poor for open 4f shells, so it melted La in place of Nd, and only the DFT relaxation tells the two apart. There Nd is trivalent, with its 4f electrons held in the core, so their levels are left out of the gap.", "check_against_measurements": "This method missed its check: for six elements, differences between mean shifts were 0.32 V off, where 0.25 was allowed and predicting no change gives 0.44. That supports a large change's direction, and not its size. The other quantities are unchecked. No measured shift was compared for Nd. No measured shift was compared for W.", "limits": "There is no silicon channel, gate metal or fixed charge, and the layer was put at the interface by hand. The potentials have no explicit long-range electrostatics. PET-MAD's energies favour large dipoles more than r²SCAN's do, so it probably exaggerates differences between layers. The slab's free faces can set its gap. The melt's height is fixed by an assumed volume for each oxide, which the added thickness mostly repeats.", "note": "This is one small glass. Its step scatters from glass to glass by 0.6 to 1.2 V, depending on the layer, so only the mean of many is a prediction. A state's shares are as our DFT code divides it among the atoms, and another division would give other shares.", "caution": "Some of these results are doubtful; see the notes after them.", "zero_of_the_shifts": "The blank only adds HfO₂ to HfO₂, which should shift nothing, yet its vacuum step lies 0.26 ± 0.05 V from that of the stack with no layer, for an unknown cause. So the zero of these shifts is unsure by about that much, and those from the blank were mostly more negative than the measured ones.", "threshold_shift_of_all_cells_V": {"mean": -0.322, "standard_error": 0.081, "cells": 128, "mean_from_the_stack_with_no_layer": -0.058}, "r2SCAN": {"vacuum_step_hafnia_less_silica_eV": -2.093, "slab_gap_eV": 3.561, "highest_filled_state_shares": {"Si": 0.03, "O": 0.95, "Hf": 0.01, "Nd": 0.01, "W": 0.0}, "lowest_empty_state_shares": {"Si": 0.0, "O": 0.39, "Hf": 0.03, "Nd": 0.02, "W": 0.55}, "threshold_shift_V": -0.212, "largest_force_left_eV_per_angstrom": 0.103, "dopants": {"Nd": {"effective_coordination_number": 5.36, "oxygen_bond_angstrom": 2.365, "share_of_its_oxygens_on_Si": 0.29, "share_of_its_oxygens_on_Hf": 0.38}, "W": {"effective_coordination_number": 4.34, "oxygen_bond_angstrom": 1.828, "share_of_its_oxygens_on_Si": 0.05, "share_of_its_oxygens_on_Hf": 0.53}}, "Si_O_Si_bridges": 45, "oxygens_on_one_Si": 6, "O_O_bonds": 0}, "structure_from_the_learned_potentials": {"cell_angstrom": [10.5, 10.5, 30.0], "elements": "Si O Si Si Si O O Si O O Si O O O O O Si O Si O O O O Si O Si Si O O O O Si O O O Si Si Si O O O Si Si Si Si O Si O O O O O O Si O O Si O O O O O O O O O Si O O Si O O Hf Hf O O O O Hf O Hf O O O O O O O Hf O O O O Hf Hf O O O Hf Hf O O Hf Hf O O O Hf O O O O O O O Hf Hf O Hf O O O O O O O O Hf O Hf O Hf Hf O O Hf O Hf O Hf O Hf Hf O O Nd O O O W O O O W Nd Nd W O O Nd O O O O W O O O O O", "tags": "00010100000110000111010101100011010000111011011010101100001101001110101121222121112211121121222212212221221122112221221111221112121121122122111111111111111111111111111111", "positions_angstrom": [[4.517, 4.554, 6.163], [3.075, 4.313, 6.857], [4.161, 9.939, 6.18], [6.544, 8.731, 12.2], [8.043, 7.101, 6.246], [4.356, 0.724, 10.182], [4.951, 3.144, 5.507], [3.866, 0.668, 8.661], [1.1, 3.578, 8.523], [8.564, 9.489, 8.612], [5.426, 1.963, 6.524], [8.836, 0.881, 10.674], [0.82, 1.57, 11.448], [9.339, 2.092, 8.252], [1.422, 2.11, 6.416], [8.844, 5.83, 5.65], [1.598, 0.598, 6.997], [7.069, 8.563, 13.719], [4.524, 0.69, 11.794], [7.678, 9.085, 11.081], [9.036, 8.365, 6.308], [5.48, 4.649, 11.912], [6.899, 2.22, 7.089], [10.2, 6.346, 13.37], [2.257, 0.732, 8.475], [5.109, 6.051, 11.168], [8.815, 9.817, 10.198], [7.51, 6.721, 7.744], [4.508, 1.939, 7.878], [8.569, 0.456, 6.355], [3.515, 6.21, 11.474], [0.452, 8.809, 11.938], [5.689, 4.797, 7.27], [3.514, 7.469, 13.856], [2.621, 10.382, 5.961], [6.006, 6.187, 8.042], [9.541, 4.578, 6.365], [8.461, 1.982, 6.87], [1.504, 1.864, 14.016], [5.584, 6.0, 9.604], [1.912, 8.176, 11.759], [9.264, 9.726, 7.144], [5.633, 3.49, 13.024], [2.616, 6.968, 12.62], [1.624, 3.633, 6.97], [0.59, 10.045, 13.017], [9.768, 2.029, 11.352], [5.227, 0.574, 5.709], [5.879, 7.312, 11.804], [0.638, 4.596, 6.106], [1.307, 6.073, 13.141], [5.017, 7.252, 7.322], [9.899, 7.744, 12.565], [1.524, 0.901, 12.762], [9.304, 4.631, 7.999], [4.519, 5.859, 5.172], [5.155, 7.275, 5.695], [0.322, 10.137, 7.189], [9.281, 3.834, 15.153], [5.442, 9.928, 12.174], [6.736, 7.377, 5.311], [9.331, 5.073, 12.851], [4.384, 8.617, 5.274], [4.37, 9.854, 7.82], [10.308, 9.265, 10.536], [9.722, 3.39, 10.449], [8.775, 3.735, 13.64], [8.979, 3.137, 5.848], [3.445, 7.124, 17.424], [10.008, 3.449, 8.884], [5.203, 2.07, 12.36], [8.517, 0.834, 16.142], [3.74, 2.84, 23.308], [2.031, 6.417, 20.772], [8.983, 1.429, 22.822], [3.742, 1.468, 24.782], [1.992, 3.958, 23.005], [3.941, 0.01, 20.403], [0.241, 2.843, 23.303], [7.221, 5.33, 20.992], [5.572, 1.149, 20.658], [4.118, 9.527, 17.281], [5.488, 1.429, 22.822], [3.737, 6.728, 24.753], [3.606, 1.493, 16.704], [0.21, 7.802, 21.166], [7.209, 10.493, 20.75], [1.995, 9.215, 22.994], [5.491, 6.595, 20.709], [3.746, 2.487, 21.19], [7.24, 4.288, 24.826], [9.02, 7.731, 19.172], [3.736, 4.286, 24.828], [0.243, 8.098, 23.274], [5.488, 5.436, 24.391], [8.988, 3.955, 23.011], [8.981, 10.338, 19.052], [3.746, 9.524, 24.812], [8.993, 0.173, 24.399], [0.199, 9.036, 19.463], [5.488, 3.956, 23.016], [0.242, 4.288, 24.82], [7.243, 8.094, 23.278], [3.821, 3.852, 19.602], [0.239, 6.728, 24.746], [5.486, 6.683, 22.8], [3.718, 5.242, 21.07], [8.976, 6.407, 20.706], [5.497, 9.212, 22.996], [1.992, 6.688, 22.795], [0.198, 0.002, 20.917], [5.464, 2.624, 19.285], [7.237, 1.47, 24.783], [0.244, 9.526, 24.812], [0.242, 1.469, 24.773], [8.981, 1.151, 20.729], [3.744, 8.095, 23.275], [7.237, 6.728, 24.754], [7.096, 3.965, 19.503], [1.871, 10.222, 19.122], [0.547, 1.839, 16.978], [7.367, 2.578, 21.071], [8.984, 6.684, 22.796], [7.247, 9.525, 24.817], [9.644, 6.767, 14.838], [5.452, 5.164, 19.264], [10.4, 9.726, 17.214], [1.992, 5.436, 24.384], [7.09, 4.1, 17.4], [7.237, 2.842, 23.309], [0.195, 2.537, 21.118], [7.275, 8.962, 19.052], [8.99, 5.436, 24.386], [0.315, 5.269, 20.775], [7.263, 7.812, 21.06], [5.495, 0.174, 24.4], [1.996, 1.432, 22.82], [0.306, 3.794, 19.37], [8.992, 9.213, 22.994], [1.995, 0.174, 24.398], [5.46, 8.057, 19.23], [2.036, 1.131, 20.637], [3.517, 8.894, 19.086], [2.267, 5.472, 15.729], [6.133, 5.702, 15.668], [8.982, 5.496, 16.696], [0.561, 4.506, 17.438], [3.676, 7.812, 21.066], [4.2, 4.106, 17.2], [5.64, 4.031, 16.186], [6.062, 2.183, 16.229], [9.286, 2.261, 18.914], [2.065, 2.64, 19.275], [9.67, 0.866, 17.445], [8.717, 8.981, 15.212], [2.052, 3.069, 15.727], [5.143, 0.596, 16.802], [3.05, 0.491, 12.417], [1.801, 7.707, 19.205], [4.95, 7.875, 15.536], [8.939, 4.885, 19.174], [0.46, 7.134, 17.064], [2.267, 5.192, 19.013], [5.607, 10.217, 15.346], [1.891, 6.151, 17.305], [4.776, 3.695, 14.444], [7.44, 8.446, 17.054], [7.144, 3.606, 13.599], [6.122, 0.232, 18.388], [9.246, 2.405, 12.826]]}, "structure_after_r2SCAN": {"cell_angstrom": [10.5, 10.5, 30.0], "elements": "Si O Si Si Si O O Si O O Si O O O O O Si O Si O O O O Si O Si Si O O O O Si O O O Si Si Si O O O Si Si Si Si O Si O O O O O O Si O O Si O O O O O O O O O Si O O Si O O Hf Hf O O O O Hf O Hf O O O O O O O Hf O O O O Hf Hf O O O Hf Hf O O Hf Hf O O O Hf O O O O O O O Hf Hf O Hf O O O O O O O O Hf O Hf O Hf Hf O O Hf O Hf O Hf O Hf Hf O O Nd O O O W O O O W Nd Nd W O O Nd O O O O W O O O O O", "tags": "00010100000110000111010101100011010000111011011010101100001101001110101121222121112211121121222212212221221122112221221111221112121121122122111111111111111111111111111111", "positions_angstrom": [[4.517, 4.554, 6.163], [3.075, 4.313, 6.857], [4.161, 9.939, 6.18], [6.656, 8.585, 12.128], [8.043, 7.101, 6.246], [4.411, 0.678, 10.159], [4.951, 3.144, 5.507], [3.866, 0.668, 8.661], [1.1, 3.578, 8.523], [8.564, 9.489, 8.612], [5.426, 1.963, 6.524], [8.927, 0.808, 10.681], [0.91, 1.522, 11.42], [9.339, 2.092, 8.252], [1.422, 2.11, 6.416], [8.844, 5.83, 5.65], [1.598, 0.598, 6.997], [7.189, 8.411, 13.639], [4.656, 0.566, 11.748], [7.806, 8.98, 11.058], [9.036, 8.365, 6.308], [5.646, 4.475, 11.833], [6.899, 2.22, 7.089], [10.329, 6.277, 13.26], [2.257, 0.732, 8.475], [5.224, 5.902, 11.158], [8.907, 9.76, 10.177], [7.51, 6.721, 7.744], [4.508, 1.939, 7.878], [8.569, 0.456, 6.355], [3.645, 6.052, 11.486], [0.594, 8.729, 11.818], [5.689, 4.797, 7.27], [3.616, 7.478, 13.752], [2.621, 10.382, 5.961], [6.006, 6.187, 8.042], [9.541, 4.578, 6.365], [8.461, 1.982, 6.87], [1.601, 1.777, 13.971], [5.628, 5.935, 9.59], [2.037, 8.066, 11.618], [9.264, 9.726, 7.144], [5.781, 3.325, 12.957], [2.736, 6.898, 12.552], [1.624, 3.633, 6.97], [0.736, 9.943, 12.925], [9.856, 1.974, 11.324], [5.227, 0.574, 5.709], [6.026, 7.14, 11.794], [0.638, 4.596, 6.106], [1.425, 6.003, 13.053], [5.017, 7.252, 7.322], [10.025, 7.68, 12.46], [1.642, 0.833, 12.712], [9.304, 4.631, 7.999], [4.519, 5.859, 5.172], [5.155, 7.275, 5.695], [0.322, 10.137, 7.189], [9.49, 3.798, 15.068], [5.506, 9.738, 12.07], [6.736, 7.377, 5.311], [9.414, 5.025, 12.769], [4.384, 8.617, 5.274], [4.37, 9.854, 7.82], [10.418, 9.21, 10.441], [9.763, 3.348, 10.451], [8.907, 3.693, 13.6], [8.979, 3.137, 5.848], [3.915, 6.965, 17.065], [10.008, 3.449, 8.884], [5.472, 1.881, 12.29], [8.975, 0.681, 15.837], [4.217, 2.567, 23.007], [2.514, 6.183, 20.466], [9.46, 1.156, 22.521], [4.219, 1.195, 24.481], [2.47, 3.685, 22.704], [4.397, -0.218, 20.111], [0.718, 2.57, 23.002], [7.697, 5.078, 20.703], [6.054, 0.911, 20.337], [4.613, 9.376, 17.027], [5.966, 1.156, 22.521], [4.215, 6.455, 24.452], [4.049, 1.334, 16.601], [0.673, 7.548, 20.853], [7.685, 10.24, 20.502], [2.472, 8.942, 22.693], [5.959, 6.358, 20.422], [4.235, 2.232, 20.889], [7.718, 4.015, 24.525], [9.493, 7.455, 18.84], [4.214, 4.013, 24.527], [0.721, 7.825, 22.973], [5.966, 5.163, 24.09], [9.466, 3.682, 22.71], [9.444, 10.091, 18.763], [4.224, 9.251, 24.511], [9.47, -0.1, 24.098], [0.68, 8.786, 19.142], [5.966, 3.683, 22.715], [0.72, 4.015, 24.52], [7.72, 7.822, 22.977], [4.29, 3.627, 19.318], [0.717, 6.455, 24.445], [5.963, 6.41, 22.499], [4.173, 4.993, 20.803], [9.455, 6.157, 20.409], [5.975, 8.94, 22.696], [2.47, 6.415, 22.494], [0.665, -0.255, 20.606], [5.937, 2.405, 18.97], [7.715, 1.197, 24.482], [0.722, 9.252, 24.511], [0.72, 1.196, 24.472], [9.436, 0.888, 20.442], [4.222, 7.822, 22.974], [7.715, 6.455, 24.453], [7.556, 3.739, 19.204], [2.325, 10.008, 18.805], [1.017, 1.608, 16.798], [7.824, 2.329, 20.771], [9.462, 6.411, 22.495], [7.724, 9.252, 24.516], [9.834, 6.729, 14.734], [5.911, 4.938, 19.015], [10.795, 9.489, 16.88], [2.469, 5.163, 24.083], [7.469, 4.163, 17.103], [7.715, 2.569, 23.008], [0.657, 2.276, 20.818], [7.738, 8.726, 18.778], [9.467, 5.163, 24.086], [0.809, 5.012, 20.457], [7.758, 7.556, 20.76], [5.973, -0.099, 24.1], [2.474, 1.158, 22.519], [0.741, 3.523, 19.077], [9.47, 8.94, 22.694], [2.473, -0.099, 24.097], [5.927, 7.83, 18.965], [2.507, 0.89, 20.328], [4.0, 8.693, 18.784], [2.719, 5.188, 15.434], [6.23, 5.673, 15.351], [9.515, 5.424, 16.594], [1.032, 4.271, 17.175], [4.153, 7.568, 20.787], [4.63, 3.96, 16.987], [6.032, 3.987, 15.911], [6.5, 2.099, 16.065], [9.676, 2.022, 18.632], [2.533, 2.433, 19.005], [10.114, 0.638, 17.161], [8.973, 8.895, 14.946], [2.564, 2.84, 15.597], [5.634, 0.526, 16.616], [3.188, 0.445, 12.406], [2.304, 7.499, 18.921], [5.263, 7.88, 15.223], [9.408, 4.638, 18.907], [0.985, 6.9, 16.804], [2.794, 5.006, 18.7], [6.039, 10.192, 15.124], [2.425, 5.921, 16.999], [4.873, 3.457, 14.329], [7.844, 8.278, 16.798], [7.242, 3.577, 13.698], [6.607, 0.04, 18.192], [9.289, 2.347, 12.782]]}, "notes_on_the_results": {"known_limit": "Where our DFT code holds a lanthanide's 4f shell in the core, it uses pslibrary's PAW files with an added f projector. That projector was set by agreement with VASP, so a repeat in VASP isn't wholly independent. "}, "run_times": ["melt and quench of 2 cells with the learned potential PET-MAD, 64 runs (170 atoms): 2,180 to 5,684 s each on 4 vCPUs (AMD EPYC, Intel Xeon).", "r²SCAN relaxation in our DFT code, 128 runs (170 atoms): 143 to 1,262 s each on 16 vCPUs (AMD EPYC, Intel Xeon).", "HSE06 single point in our DFT code, 4 runs (170 atoms): 430 to 771 s each on 16 vCPUs (AMD EPYC, Intel Xeon)."]}